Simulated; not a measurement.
{"formula": "BaTaV2O8", "space_group": "P1", "property": "altermagnetism and spin splitting", "method": {"name": "r²SCAN+U (U = 1 eV on V)", "program": "dft", "known_error": "Its classing of a given order agreed with a second analysis for all 137 antiferromagnets in our tests, so it is as sure as the calculated order and structure."}, "notes": ["These values belong to the calculated collinear order, which may well not be the real one, and another order would have others.", "The values leave out spin–orbit coupling.", "The remaining notes are on the crystal's structure and ground state.", "r²SCAN+U can choose the wrong magnetic order, or give one to a crystal that really has none.", "A U can give moments to a compound with one d electron that really has none, as it does the metal SrVO₃, and VO₂, whose ions really pair.", "With a U, an order of the d orbitals can distort a crystal far more than it really does."], "caution": "The crystal's structure or ground state is in some doubt; see the notes after the results.", "structure": {"cell": {"a": 5.544, "b": 5.61, "c": 7.212, "alpha": 89.59, "beta": 89.69, "gamma": 60.72}, "sites": [["Ba", "1a", 0, 0, 0], ["Ta", "1a", 0.9936, 0.9808, 0.4941], ["V", "1a", 0.3281, 0.3193, 0.2486], ["V", "1a", 0.6627, 0.6399, 0.7483], ["O", "1a", 0.1577, 0.1375, 0.3424], ["O", "1a", 0.1598, 0.6586, 0.3387], ["O", "1a", 0.3214, 0.8174, 0.6763], ["O", "1a", 0.3298, 0.278, 0.0215], ["O", "1a", 0.6605, 0.6214, 0.9756], ["O", "1a", 0.6774, 0.123, 0.3401], ["O", "1a", 0.8305, 0.303, 0.6701], ["O", "1a", 0.8384, 0.8119, 0.6832]], "relaxed_in": "r²SCAN+U (U = 1 eV on V)", "starting_structure": "a calculated one from the Alexandria database"}, "values": {"is_altermagnet": false, "largest_spin_moment_within_a_sphere_μB": 0.62, "best_other_order_less_best_altermagnet_meV_per_magnetic_atom": -64}, "ground_state": {"method": "r²SCAN+U", "program": "dft", "energy_above_hull_meV_per_atom": 70, "magnetic_order": "antiferromagnetic", "kind_of_order_is_decided_in_this_method": false}, "notes_on_the_results": {"notes": ["In the calculated order, spins are opposed in all of the V1–V1 pairs at 5.54 Å and in all at 5.61 Å. An element's sites are numbered as they come in the structure. The real crystal's pattern can be another.", "It isn't an altermagnet, since a translation takes one spin's atoms to the other's, which makes the two spins' bands the same at every k-point. Of the orders that were searched, the best altermagnet lies 64 meV per magnetic atom higher. That compares the best order of each sort on the structure and k-points of the search's rougher runs, and so leaves out what each gains by relaxing.", "The remaining notes are on the crystal's structure and ground state.", "The crystal's relaxation began in space group P-3m1 with 12 atoms in the primitive cell, and didn't keep that symmetry.", "Against the structure on which the magnetic orders were first compared, the lowest one's relaxation strains the crystal by up to 1.3% and shifts atoms by up to 0.20 Å."]}}